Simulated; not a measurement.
{"formula": "Hf4AgSi4", "space_group": "C2/m", "property": "relaxed structure and formation energy", "method": {"name": "r²SCAN", "program": "dft", "known_error": "On alloys and other crystals with few anions or none in our tests, it missed measured formation enthalpies by 0.05 eV per atom and volumes by 1.5% on average. Its competing phases and elements may have used any of our builds. Put on one zero, their energies agreed within 0.13 meV per atom in nine of ten, but about one magnetic run in fifty ended in another state."}, "notes": ["A learned potential took the relaxation's first steps, and DFT finished it. No distortion of lower symmetry was looked for, except any that an order of spins or orbitals brings, so the crystal may be unstable against one.", "The values with spin–orbit coupling rest on a further run, with no atom moved. All the others leave it out.", "The hull is built from a list of measured and predicted phases of these elements, in the same method. Most of those were relaxed by a learned potential and then loosely by DFT, which in a few left the potential's cell as it was.", "In our tests the cohesive energies of 22 transition metals missed by 0.4 eV per atom on average, and a compound carries its elements' errors in proportion.", "The states at the Fermi level are averaged over about 0.1 eV.", "A label such as Hf1 counts that element's sites, in the structure's order.", "The formation energy is relative to hcp Hf, fcc Ag and diamond Si.", "Our list of phases has no other structure of this formula, so none was compared."], "values": {"formation_energy_eV_per_atom": -0.689, "energy_above_hull_meV_per_atom": 73, "cohesive_energy_eV_per_atom": 5.91, "band_gap_eV": 0.0, "states_at_fermi_level_per_eV_per_atom": 0.33, "unenhanced_sommerfeld_coefficient_mJ_per_K2_per_mol_of_atoms": 0.77, "density_g_per_cm3": 10.13, "volume_Å3_per_atom": 17.02, "magnetic_order": "none", "formation_energy_with_spin_orbit_eV_per_atom": -0.69, "band_gap_with_spin_orbit_eV": 0.0, "states_at_fermi_level_with_spin_orbit_per_eV_per_atom": 0.34, "dimensions_of_bonding": 3, "is_polar": false, "nearest_neighbours_Å": {"Si–Si": 2.37, "Ag–Si": 2.5, "Hf–Si": 2.67}, "neighbours": {"Hf1": "7 Si at 2.67 to 2.91 Å, 1 Ag at 3.16 Å and 6 Hf (1 at 3.29, 3 at 3.39 and 2 at 3.41 Å)", "Hf2": "6 Si at 2.72 to 2.88 Å, 3 Ag (2 at 3.05 and 1 at 3.21 Å) and 5 Hf (1 at 3.29, 2 at 3.39 and 2 at 3.43 Å)", "Ag": "4 Si at 2.50 Å and 8 Hf (4 at 3.05, 2 at 3.16 and 2 at 3.21 Å)", "Si1": "2 Si at 2.37 and 2.43 Å (101° apart) and 7 Hf at 2.67 to 2.91 Å", "Si2": "1 Si at 2.37 Å, 2 Ag at 2.50 Å and 6 Hf (4 at 2.76, 1 at 2.85 and 1 at 2.88 Å)"}, "shortest_distances_of_other_pairs_Å": {"Ag–Ag": 3.82}, "lowest_mixture_of_other_formulas": [{"formula": "HfSi", "space_group": "Pnma", "share_of_atoms": 0.889, "formation_energy_eV_per_atom": -0.857, "structure_is_from": "the Materials Project"}, {"formula": "Ag", "share_of_atoms": 0.111}], "energy_above_that_mixture_meV_per_atom": 73}, "structure": {"cell": {"a": 9.741, "b": 3.823, "c": 8.809, "beta": 110.93}, "sites": [["Hf", "4i", 0.1061, 0, 0.3837], ["Hf", "4i", 0.2467, 0, 0.8369], ["Ag", "2a", 0, 0, 0], ["Si", "4i", 0.3822, 0, 0.3889], ["Si", "4i", 0.4565, 0, 0.16]], "relaxed_in": "r²SCAN", "before_relaxation": {"source": "a guess, made by putting other elements into another crystal's structure, and relaxing or resizing it with learned potentials", "space_group": "C2/m", "cell": {"a": 9.744, "b": 3.844, "c": 8.831, "beta": 110.79}, "sites": [["Hf", "4i", 0.1063, 0, 0.3845], ["Hf", "4i", 0.2475, 0, 0.8351], ["Ag", "2a", 0, 0, 0], ["Si", "4i", 0.3824, 0, 0.3918], ["Si", "4i", 0.4543, 0, 0.1625]]}}, "notes_on_the_results": {"notes": ["The relaxed crystal is itself among the listed phases, one built by analogy with a form of Hf₄CuSi₄.", "No lower state came from starting with parallel spins."]}, "run_times": {"relaxation_and_ground_state": ["The learned potential PET-MAD, first guess at the structure, which DFT may not use (9 atoms): 15 s on 4 vCPUs (Intel Xeon).", "r²SCAN single point, 2 runs (9 atoms): 14 s (72 k-points, spin-polarised) and 14 s (240 k-points, light settings) on 4 vCPUs (AMD EPYC).", "r²SCAN single point, 3 runs (9 atoms): from 9 s (240 k-points, spin-polarised, light settings) to 11 s (675 k-points) on 16 vCPUs, summing to 29 s.", "r²SCAN relaxation (9 atoms, 240 k-points, 6 steps): 18 s on 16 vCPUs (AMD EPYC).", "r²SCAN single point with band energies (9 atoms, 288 k-points, bands at 432 k-points): 17 s on 16 vCPUs (AMD EPYC).", "r²SCAN single point with density of states (9 atoms, 144 k-points, 1,152-point k-mesh for the density of states): 12 s on 16 vCPUs (AMD EPYC).", "r²SCAN+SOC single point with density of states (9 atoms, 144 k-points, 1,152-point k-mesh for the density of states): 36 s on 16 vCPUs (AMD EPYC).", "Together these used 33 vCPU-minutes."]}}